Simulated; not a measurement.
{"material": "NbH₂ on 4H-SiC(000-1)", "family": "contacts to silicon carbide", "design": {"semiconductor": "4H-SiC", "face": "(000-1)", "contact": "NbH2"}, "name": "NbH₂ on 4H-SiC(000-1)", "semiconductor": "4H-SiC", "semiconductor_face": "(000-1)", "contact": "NbH2", "contact_structure": "relaxed from COD 9009022", "contact_space_group": "Fm-3m", "spin": "none, so any magnetic order is left out", "terminating_element": null, "segregated_element": null, "method": "Periodic cells of alternating semiconductor and contact, each with two interfaces and its own orientation of the contact, which takes the strain. The learned potential PET-MAD chose each cell's endings and arrangement. Our DFT code then relaxed all but the semiconductor's middle in r²SCAN (PAW, 480 eV). A barrier joins r²SCAN's Fermi level to the bulk's HSE06 band edges through the electrostatic potential in that middle, with spin–orbit coupling in the valence edge. It is the named face's, and the interface energy is the mean of that face's and the opposite one's. The interface energy is against the bulk semiconductor and the strained contact, whose strain energy is the learned potential's, at the chemical potentials given, which are in the middle of any range that is left free, and against the pure element for any added atoms. That with no reservoir has each cell at the potentials that favour it least, of those that the two crystals allow. A relaxation has settled once its forces are under 0.12 eV/Å and the next step promises under 0.03 eV, or once they are under 0.35 eV/Å and two steps have gained under 0.03 eV.", "check_against_measurements": {"summary": "This method failed its comparison with measurements on such contacts. Against 8 published barriers of cleanly laid or reacted contacts on bare 6H-SiC, it was 0.39 eV off (root mean square), and 0.18 eV too high on average. Seven more, on oxygen-covered 3C-SiC, were 0.71 eV too low. Over all 15, the difference between two contacts was 0.51 eV off, which is worse than the 0.41 eV of predicting none, and had the right sign in only 12 of 23 pairs that differ by 0.2 eV or more. Most compounds, and interface energies, are unchecked. The calculated gaps are 0.11 to 0.14 eV under the measured ones in Hara's thesis (Kyoto University). So these values are this method's, and aren't known to be a real contact's.", "properties": {}}, "notes": ["on this polar face the barrier is rough, as the potential's slope in the semiconductor's middle is followed in a straight line to the face", "every interface is clean and at 0 K; the search lets the outer 3 to 4 Å of each crystal mix, which for a reactive metal can take up most or all of the contact, as that may be only 11 Å thick", "the search is short and can miss the lowest arrangement, and the barriers have no image lowering or band bending", "the k-mesh is shifted to leave out the zone's centre, so states at a band's very edge aren't sampled; a negative barrier means that the Fermi level lies in the band, and its size is rough", "VASP supplied the band edges' small steps from the k-mesh to the true extrema, and the spin–orbit shift", "the search could add or remove outer atoms, so the element that meets the contact needn't be the one that usually ends this face"], "electron_barrier_eV": 1.32, "hole_barrier_eV": 1.81, "hse06_band_gap_eV": 3.14, "interface_energy_J_per_m2": 1.26, "interface_energy_with_no_reservoir_J_per_m2": 1.83, "values_are": "means over the cells", "cells_without_a_result": 0, "barrier_standard_error_eV": 0.66, "barrier_standard_error_is": "from these cells' scatter", "chemical_potentials_against_the_elements_eV": {"Si": -0.36, "C": -0.36, "Nb": -0.41, "H": -0.2}, "cells": [{"contact_face": "(111)", "contact_strains_percent": [-4.3, -4.3], "area_angstrom2": 24.6, "formula": "C24H24Nb15Si27", "electron_barrier_eV": 0.67, "hole_barrier_eV": 2.47, "interface_energy_J_per_m2": 1.11, "rough_electron_barrier_at_the_opposite_face_eV": 0.76, "k_mesh": [6, 6, 1], "largest_force_eV_per_angstrom": 0.116, "relaxation_settled": true, "thickest_mixed_layer_angstrom": 0.0, "contact_atoms": 39, "contact_atoms_over_3.6_angstrom_from_the_semiconductors": 27, "structure_from_the_learned_potential": {"lattice_angstrom": [[4.614, 2.664, 0.0], [-4.614, 2.664, 0.0], [3.097, 0.006, 34.964]], "species": ["Nb", "Nb", "Nb", "H", "H", "H", "H", "H", "H", "Nb", "Nb", "Nb", "Si", "Si", "Si", "C", "C", "C", "Si", "Si", "Si", "C", "C", "C", "Si", "Si", "Si", "C", "C", "C", "Si", "Si", "Si", "C", "C", "C", "Si", "Si", "Si", "C", "C", "C", "Si", "Si", "Si", "C", "C", "C", "Si", "Si", "Si", "C", "C", "C", "Si", "Si", "Si", "C", "C", "C", "Si", "Si", "Si", "Nb", "Nb", "Nb", "H", "H", "H", "H", "H", "H", "Nb", "Nb", "Nb", "H", "H", "H", "H", "H", "H", "Nb", "Nb", "Nb", "H", "H", "H", "H", "H", "H"], "cartesian_positions_angstrom": [[-0.01, 1.794, -15.034], [-3.085, 1.794, -15.034], [3.066, 1.794, -15.034], [1.53, 0.903, -14.312], [-0.008, 3.566, -14.312], [-1.545, 0.903, -14.312], [0.005, 1.778, -13.096], [3.08, 1.778, -13.096], [-3.071, 1.778, -13.096], [0.003, 3.555, -12.334], [1.541, 0.891, -12.334], [-1.534, 0.891, -12.334], [-1.537, 2.665, -10.349], [-4.612, 2.665, -10.348], [1.539, 2.666, -10.348], [-0.0, 3.553, -9.763], [-3.075, 3.553, -9.763], [-1.538, 0.89, -9.763], [0.001, 3.555, -7.861], [-3.075, 3.554, -7.861], [3.077, 3.554, -7.861], [-1.537, 4.442, -7.261], [0.0, 1.778, -7.261], [1.539, 4.442, -7.261], [0.0, 1.779, -5.347], [1.538, 4.442, -5.347], [-1.538, 4.442, -5.347], [1.538, 0.89, -4.731], [-1.538, 0.89, -4.731], [-0.0, 3.554, -4.731], [1.538, 0.888, -2.832], [-1.538, 0.888, -2.832], [0.0, 3.552, -2.832], [-1.538, 2.664, -2.209], [0.0, 0.0, -2.209], [1.538, 2.664, -2.209], [-1.538, 2.664, -0.315], [0.0, 0.0, -0.315], [1.538, 2.664, -0.315], [1.538, 0.888, 0.315], [-1.538, 0.888, 0.315], [0.0, 3.552, 0.315], [1.538, 0.888, 2.203], [-1.538, 0.888, 2.203], [0.0, 3.552, 2.203], [0.0, 1.776, 2.826], [1.538, 4.44, 2.826], [-1.538, 4.44, 2.826], [0.0, 1.773, 4.716], [1.54, 4.441, 4.716], [-1.54, 4.441, 4.716], [1.538, 0.887, 5.363], [-1.538, 0.888, 5.363], [0.0, 3.551, 5.342], [-0.0, 3.549, 7.21], [-3.076, 3.549, 7.246], [-1.538, 0.885, 7.246], [-4.613, 2.656, 7.858], [-1.534, 2.663, 7.859], [1.534, 2.663, 7.859], [1.399, 2.744, 9.726], [-1.396, 2.744, 9.726], [0.001, 5.17, 9.727], [0.0, 1.73, 11.644], [3.034, 1.803, 11.645], [-3.033, 1.803, 11.645], [-0.001, 3.553, 12.424], [1.539, 0.89, 12.477], [-1.538, 0.89, 12.477], [0.003, 1.783, 13.67], [-3.064, 1.795, 13.669], [3.072, 1.795, 13.671], [0.002, 3.568, 14.4], [1.54, 0.904, 14.439], [-1.536, 0.904, 14.439], [0.003, 0.007, 15.195], [1.534, 2.683, 15.195], [-1.527, 2.683, 15.195], [0.007, 3.574, 16.399], [1.545, 0.911, 16.422], [-1.531, 0.91, 16.422], [0.005, 0.022, 17.164], [1.541, 2.689, 17.164], [-1.531, 2.689, 17.164], [0.007, 1.796, 17.935], [-3.067, 1.799, 17.935], [3.081, 1.799, 17.935], [0.014, 0.022, 19.141], [1.552, 2.686, 19.141], [-1.524, 2.686, 19.141]]}, "structure_relaxed_in_r2scan": {"lattice_angstrom": [[4.614, 2.664, 0.0], [-4.614, 2.664, 0.0], [3.077, 0.031, 34.88]], "species": ["Nb", "Nb", "Nb", "H", "H", "H", "H", "H", "H", "Nb", "Nb", "Nb", "Si", "Si", "Si", "C", "C", "C", "Si", "Si", "Si", "C", "C", "C", "Si", "Si", "Si", "C", "C", "C", "Si", "Si", "Si", "C", "C", "C", "Si", "Si", "Si", "C", "C", "C", "Si", "Si", "Si", "C", "C", "C", "Si", "Si", "Si", "C", "C", "C", "Si", "Si", "Si", "C", "C", "C", "Si", "Si", "Si", "Nb", "Nb", "Nb", "H", "H", "H", "H", "H", "H", "Nb", "Nb", "Nb", "H", "H", "H", "H", "H", "H", "Nb", "Nb", "Nb", "H", "H", "H", "H", "H", "H"], "cartesian_positions_angstrom": [[-0.0, 1.775, -15.102], [-3.076, 1.776, -15.103], [3.075, 1.775, -15.102], [1.538, 0.884, -14.336], [-0.001, 3.549, -14.336], [-1.538, 0.885, -14.336], [0.001, 1.78, -13.168], [3.076, 1.78, -13.168], [-3.075, 1.779, -13.168], [0.0, 3.553, -12.427], [1.539, 0.888, -12.428], [-1.536, 0.89, -12.427], [-1.538, 2.664, -10.391], [-4.613, 2.664, -10.391], [1.538, 2.663, -10.391], [0.0, 3.552, -9.747], [-3.075, 3.552, -9.746], [-1.538, 0.888, -9.747], [0.001, 3.551, -7.872], [-3.076, 3.553, -7.871], [3.075, 3.551, -7.872], [-1.536, 4.439, -7.246], [-0.001, 1.775, -7.246], [1.538, 4.441, -7.247], [0.0, 1.775, -5.352], [1.537, 4.44, -5.352], [-1.537, 4.44, -5.352], [1.539, 0.888, -4.72], [-1.538, 0.889, -4.72], [-0.0, 3.551, -4.72], [1.538, 0.888, -2.832], [-1.538, 0.888, -2.832], [0.0, 3.552, -2.832], [-1.538, 2.664, -2.209], [0.0, 0.0, -2.209], [1.538, 2.664, -2.209], [-1.538, 2.664, -0.315], [0.0, 0.0, -0.315], [1.538, 2.664, -0.315], [1.538, 0.888, 0.315], [-1.538, 0.888, 0.315], [0.0, 3.552, 0.315], [1.538, 0.888, 2.203], [-1.538, 0.888, 2.203], [0.0, 3.552, 2.203], [0.0, 1.776, 2.826], [1.538, 4.44, 2.826], [-1.538, 4.44, 2.826], [0.002, 1.774, 4.721], [1.534, 4.439, 4.721], [-1.536, 4.442, 4.722], [1.541, 0.887, 5.353], [-1.54, 0.891, 5.353], [-0.002, 3.548, 5.355], [-0.004, 3.552, 7.244], [-3.073, 3.555, 7.244], [-1.536, 0.884, 7.245], [-4.609, 2.664, 7.864], [-1.538, 2.66, 7.864], [1.534, 2.668, 7.864], [1.533, 2.665, 9.749], [-1.534, 2.666, 9.749], [0.001, 5.322, 9.749], [-0.0, 1.771, 11.605], [3.074, 1.775, 11.605], [-3.074, 1.774, 11.605], [0.0, 3.551, 12.341], [1.538, 0.887, 12.346], [-1.538, 0.887, 12.346], [-0.0, 1.777, 13.557], [-3.075, 1.779, 13.557], [3.075, 1.779, 13.557], [-0.0, 3.553, 14.274], [1.538, 0.89, 14.278], [-1.538, 0.89, 14.279], [-0.0, -0.001, 15.063], [1.537, 2.664, 15.063], [-1.537, 2.665, 15.063], [-0.0, 3.565, 16.269], [1.538, 0.902, 16.27], [-1.538, 0.902, 16.27], [-0.0, 0.012, 17.05], [1.538, 2.676, 17.05], [-1.538, 2.676, 17.05], [0.0, 1.788, 17.818], [-3.076, 1.788, 17.818], [3.076, 1.788, 17.818], [0.001, 0.031, 19.024], [1.539, 2.694, 19.024], [-1.537, 2.694, 19.024]]}}, {"contact_face": "(111)", "contact_strains_percent": [-4.3, -4.3], "area_angstrom2": 57.4, "formula": "C63H70Nb28Si63", "electron_barrier_eV": 1.98, "hole_barrier_eV": 1.16, "interface_energy_J_per_m2": 1.41, "rough_electron_barrier_at_the_opposite_face_eV": 1.39, "k_mesh": [4, 4, 1], "largest_force_eV_per_angstrom": 0.076, "relaxation_settled": true, "thickest_mixed_layer_angstrom": 0.0, "contact_atoms": 98, "contact_atoms_over_3.6_angstrom_from_the_semiconductors": 84, "structure_from_the_learned_potential": {"lattice_angstrom": [[6.152, 5.327, 0.0], [-7.689, 2.664, 0.0], [-0.987, 0.784, 38.382]], "species": ["H", "H", "H", "H", "H", "H", "Nb", "Nb", "Nb", "Nb", "Nb", "Nb", "Nb", "H", "H", "H", "H", "H", "H", "H", "H", "H", "H", "H", "H", "H", "H", "H", "Si", "Si", "Si", "Si", "Si", "Si", "Si", "C", "C", "C", "C", "C", "C", "C", "Si", "Si", "Si", "Si", "Si", "Si", "Si", "C", "C", "C", "C", "C", "C", "C", "Si", "Si", "Si", "Si", "Si", "Si", "Si", "C", "C", "C", "C", "C", "C", "C", "Si", "Si", "Si", "Si", "Si", "Si", "Si", "C", "C", "C", "C", "C", "C", "C", "Si", "Si", "Si", "Si", "Si", "Si", "Si", "C", "C", "C", "C", "C", "C", "C", "Si", "Si", "Si", "Si", "Si", "Si", "Si", "C", "C", "C", "C", "C", "C", "C", "Si", "Si", "Si", "Si", "Si", "Si", "Si", "C", "C", "C", "C", "C", "C", "C", "Si", "Si", "Si", "Si", "Si", "Si", "Si", "C", "C", "C", "C", "C", "C", "C", "Si", "Si", "Si", "Si", "Si", "Si", "Si", "C", "C", "C", "C", "C", "C", "C", "H", "H", "H", "H", "H", "H", "H", "H", "H", "H", "H", "H", "H", "H", "Nb", "Nb", "Nb", "Nb", "Nb", "Nb", "Nb", "H", "H", "H", "H", "H", "H", "H", "H", "H", "H", "H", "H", "H", "H", "Nb", "Nb", "Nb", "Nb", "Nb", "Nb", "Nb", "H", "H", "H", "H", "H", "H", "H", "H", "H", "H", "H", "H", "H", "H", "Nb", "Nb", "Nb", "Nb", "Nb", "Nb", "Nb", "H", "H", "H", "H", "H", "H", "H"], "cartesian_positions_angstrom": [[-1.654, 4.419, -16.149], [1.19, 5.722, -16.153], [-1.349, 7.56, -16.147], [0.704, 2.604, -16.132], [-4.557, 3.345, -16.13], [3.579, 3.754, -16.133], [-2.335, 6.046, -15.39], [-2.782, 3.034, -15.345], [0.418, 7.308, -15.38], [0.142, 4.282, -15.374], [-0.417, 1.21, -15.344], [2.957, 5.401, -15.35], [2.481, 2.328, -15.357], [-2.138, 1.447, -14.44], [4.716, 4.971, -14.478], [-0.928, 2.951, -14.448], [-4.044, 1.733, -14.461], [-3.451, 4.684, -14.42], [-0.599, 5.884, -14.398], [-6.341, 3.621, -14.406], [1.863, 3.994, -14.4], [3.08, 5.336, -11.867], [1.545, 2.666, -11.867], [-1.547, 2.666, -11.869], [-3.066, 5.336, -11.867], [-4.611, 2.669, -11.862], [0.005, 5.324, -11.861], [-0.001, 0.008, -11.864], [-1.539, 2.667, -10.375], [3.077, 5.332, -10.373], [1.54, 2.666, -10.374], [-3.073, 5.332, -10.375], [-4.614, 2.668, -10.372], [-7.689, 2.668, -10.372], [0.003, 5.329, -10.371], [3.077, 3.555, -9.766], [0.001, 3.552, -9.764], [-1.536, 6.219, -9.764], [-3.075, 3.556, -9.764], [-1.538, 0.892, -9.763], [1.539, 6.219, -9.763], [-6.152, 3.555, -9.762], [3.076, 3.554, -7.871], [-0.0, 3.552, -7.871], [-3.076, 3.556, -7.871], [-1.538, 0.891, -7.87], [-1.537, 6.218, -7.87], [-6.152, 3.554, -7.87], [1.539, 6.218, -7.869], [1.537, 4.442, -7.251], [4.613, 4.442, -7.251], [-1.537, 4.442, -7.25], [-4.614, 4.442, -7.25], [-3.076, 1.78, -7.25], [0.0, 7.106, -7.249], [-0.0, 1.777, -7.249], [0.0, 1.778, -5.354], [1.538, 4.441, -5.354], [-4.614, 4.442, -5.354], [4.614, 4.442, -5.355], [-3.075, 1.779, -5.354], [-1.538, 4.442, -5.354], [0.0, 7.106, -5.353], [-6.151, 3.554, -4.721], [3.076, 3.554, -4.722], [-3.076, 3.554, -4.722], [-1.538, 6.217, -4.722], [-1.538, 0.89, -4.722], [-0.0, 3.553, -4.722], [1.538, 6.217, -4.722], [-6.152, 3.552, -2.832], [3.076, 3.552, -2.832], [-3.076, 3.552, -2.832], [-1.538, 6.215, -2.832], [-1.538, 0.888, -2.832], [0.0, 3.552, -2.832], [1.538, 6.215, -2.832], [-4.614, 2.664, -2.209], [-3.076, 5.327, -2.209], [-1.538, 2.664, -2.209], [0.0, 5.327, -2.209], [0.0, 0.0, -2.209], [1.538, 2.664, -2.209], [3.076, 5.327, -2.209], [-4.614, 2.664, -0.315], [-3.076, 5.327, -0.315], [-1.538, 2.664, -0.315], [0.0, 5.327, -0.315], [0.0, 0.0, -0.315], [1.538, 2.664, -0.315], [3.076, 5.327, -0.315], [-6.152, 3.552, 0.315], [3.076, 3.552, 0.315], [-3.076, 3.552, 0.315], [-1.538, 6.215, 0.315], [-1.538, 0.888, 0.315], [0.0, 3.552, 0.315], [1.538, 6.215, 0.315], [-6.152, 3.552, 2.203], [3.076, 3.552, 2.203], [-3.076, 3.552, 2.203], [-1.538, 6.215, 2.203], [-1.538, 0.888, 2.203], [0.0, 3.552, 2.203], [1.538, 6.215, 2.203], [0.0, 1.776, 2.826], [1.538, 4.44, 2.826], [-4.614, 4.44, 2.826], [4.614, 4.44, 2.826], [-3.076, 1.776, 2.826], [-1.538, 4.44, 2.826], [0.0, 7.103, 2.826], [0.0, 1.775, 4.722], [1.538, 4.44, 4.722], [-4.614, 4.438, 4.722], [4.612, 4.439, 4.722], [-3.076, 1.775, 4.722], [-1.538, 4.439, 4.722], [-0.001, 7.103, 4.722], [-6.152, 3.551, 5.355], [3.074, 3.55, 5.353], [-3.076, 3.55, 5.354], [-1.539, 6.214, 5.354], [-1.538, 0.887, 5.354], [-0.0, 3.55, 5.354], [1.537, 6.215, 5.353], [1.537, 6.212, 7.244], [-1.539, 6.212, 7.244], [3.075, 3.548, 7.244], [-1.539, 0.885, 7.245], [-3.076, 3.548, 7.245], [-0.0, 3.548, 7.245], [-6.153, 3.548, 7.246], [-0.001, 5.324, 7.87], [3.075, 5.324, 7.87], [-4.615, 2.66, 7.87], [-3.077, 5.324, 7.87], [-1.538, 2.66, 7.871], [-1.54, 7.988, 7.871], [1.538, 2.66, 7.872], [-0.002, 5.323, 9.767], [3.074, 5.325, 9.768], [-4.617, 2.66, 9.767], [-1.54, 2.662, 9.769], [-0.003, -0.004, 9.769], [-3.077, 5.324, 9.768], [1.537, 2.66, 9.77], [1.536, 6.212, 10.362], [-1.539, 6.211, 10.361], [-3.08, 3.548, 10.36], [-0.001, 3.548, 10.362], [-1.54, 0.886, 10.363], [3.075, 3.549, 10.361], [-6.155, 3.547, 10.361], [-1.532, 6.206, 11.46], [-3.085, 3.547, 11.459], [1.539, 6.212, 11.463], [0.002, 3.547, 11.462], [3.081, 3.554, 11.461], [-6.151, 3.543, 11.461], [-1.538, 0.888, 11.463], [-3.11, 5.31, 13.69], [-3.546, 2.269, 13.693], [2.16, 4.549, 13.693], [-0.259, 6.457, 13.698], [-0.7, 3.41, 13.702], [5.022, 5.686, 13.702], [-5.964, 4.175, 13.705], [1.498, 6.202, 14.658], [3.911, 4.293, 14.661], [-4.21, 3.915, 14.664], [-1.796, 2.007, 14.664], [1.054, 3.16, 14.664], [-1.362, 5.061, 14.665], [-7.066, 2.779, 14.667], [-2.439, 3.677, 15.45], [-2.004, 6.728, 15.448], [2.826, 2.916, 15.449], [0.41, 4.827, 15.45], [3.269, 5.96, 15.45], [-5.295, 2.542, 15.454], [-0.024, 1.78, 15.456], [-1.595, 2.266, 16.632], [-6.868, 3.028, 16.632], [1.258, 3.406, 16.63], [1.695, 6.451, 16.627], [-4.013, 4.171, 16.63], [4.115, 4.551, 16.626], [-1.158, 5.31, 16.629], [0.177, 2.025, 17.463], [-5.094, 2.789, 17.463], [3.032, 3.17, 17.457], [3.469, 6.214, 17.46], [-2.24, 3.928, 17.46], [-1.802, 6.974, 17.455], [0.615, 5.071, 17.456], [-3.331, 2.54, 18.266], [-0.918, 0.634, 18.25], [-0.476, 3.68, 18.254], [-0.039, 6.725, 18.242], [1.942, 1.782, 18.255], [2.376, 4.822, 18.252], [-2.895, 5.586, 18.249], [0.255, 2.029, 19.452], [-5.009, 2.799, 19.458], [3.102, 3.185, 19.447], [3.539, 6.228, 19.454], [-2.176, 3.921, 19.459], [-1.728, 6.981, 19.443], [0.68, 5.067, 19.447], [2.017, 1.777, 20.241], [-3.265, 2.528, 20.28], [-2.825, 5.57, 20.236], [-0.853, 0.634, 20.232], [-0.416, 3.663, 20.24], [0.04, 6.723, 20.22], [2.44, 4.827, 20.238], [-1.53, 2.252, 21.115], [-6.772, 3.024, 21.05], [1.361, 3.402, 21.068], [1.821, 6.466, 21.108], [-3.91, 4.148, 21.081], [4.212, 4.539, 21.042], [-1.043, 5.309, 21.048]]}, "structure_relaxed_in_r2scan": {"lattice_angstrom": [[6.152, 5.327, 0.0], [-7.689, 2.664, 0.0], [-1.249, 0.986, 38.396]], "species": ["H", "H", "H", "H", "H", "H", "Nb", "Nb", "Nb", "Nb", "Nb", "Nb", "Nb", "H", "H", "H", "H", "H", "H", "H", "H", "H", "H", "H", "H", "H", "H", "H", "Si", "Si", "Si", "Si", "Si", "Si", "Si", "C", "C", "C", "C", "C", "C", "C", "Si", "Si", "Si", "Si", "Si", "Si", "Si", "C", "C", "C", "C", "C", "C", "C", "Si", "Si", "Si", "Si", "Si", "Si", "Si", "C", "C", "C", "C", "C", "C", "C", "Si", "Si", "Si", "Si", "Si", "Si", "Si", "C", "C", "C", "C", "C", "C", "C", "Si", "Si", "Si", "Si", "Si", "Si", "Si", "C", "C", "C", "C", "C", "C", "C", "Si", "Si", "Si", "Si", "Si", "Si", "Si", "C", "C", "C", "C", "C", "C", "C", "Si", "Si", "Si", "Si", "Si", "Si", "Si", "C", "C", "C", "C", "C", "C", "C", "Si", "Si", "Si", "Si", "Si", "Si", "Si", "C", "C", "C", "C", "C", "C", "C", "Si", "Si", "Si", "Si", "Si", "Si", "Si", "C", "C", "C", "C", "C", "C", "C", "H", "H", "H", "H", "H", "H", "H", "H", "H", "H", "H", "H", "H", "H", "Nb", "Nb", "Nb", "Nb", "Nb", "Nb", "Nb", "H", "H", "H", "H", "H", "H", "H", "H", "H", "H", "H", "H", "H", "H", "Nb", "Nb", "Nb", "Nb", "Nb", "Nb", "Nb", "H", "H", "H", "H", "H", "H", "H", "H", "H", "H", "H", "H", "H", "H", "Nb", "Nb", "Nb", "Nb", "Nb", "Nb", "Nb", "H", "H", "H", "H", "H", "H", "H"], "cartesian_positions_angstrom": [[-1.694, 4.427, -16.117], [1.179, 5.688, -16.135], [-1.37, 7.538, -16.134], [0.672, 2.584, -16.122], [-4.594, 3.324, -16.117], [3.54, 3.729, -16.115], [-2.387, 6.07, -15.43], [-2.829, 3.055, -15.394], [0.382, 7.289, -15.44], [0.102, 4.286, -15.432], [-0.484, 1.211, -15.404], [2.932, 5.414, -15.392], [2.432, 2.32, -15.414], [-2.178, 1.456, -14.522], [4.685, 4.99, -14.507], [-0.984, 2.957, -14.526], [-4.072, 1.716, -14.533], [-3.511, 4.717, -14.475], [-0.644, 5.88, -14.476], [-6.384, 3.609, -14.489], [1.821, 3.979, -14.475], [3.075, 5.328, -11.87], [1.54, 2.659, -11.87], [-1.542, 2.663, -11.866], [-3.069, 5.33, -11.866], [-4.615, 2.665, -11.869], [0.002, 5.322, -11.864], [-0.002, 0.004, -11.864], [-1.537, 2.664, -10.371], [3.076, 5.327, -10.373], [1.539, 2.662, -10.375], [-3.073, 5.327, -10.371], [-4.613, 2.664, -10.374], [-7.689, 2.665, -10.369], [0.002, 5.327, -10.369], [3.077, 3.551, -9.764], [0.002, 3.55, -9.762], [-1.536, 6.216, -9.762], [-3.075, 3.551, -9.762], [-1.539, 0.889, -9.762], [1.54, 6.216, -9.761], [-6.15, 3.552, -9.761], [3.078, 3.552, -7.871], [0.001, 3.554, -7.87], [-3.074, 3.553, -7.869], [-1.537, 0.889, -7.869], [-1.536, 6.216, -7.87], [-6.152, 3.551, -7.868], [1.539, 6.214, -7.869], [1.54, 4.438, -7.249], [4.615, 4.44, -7.25], [-1.536, 4.442, -7.249], [-4.614, 4.44, -7.252], [-3.076, 1.777, -7.251], [0.002, 7.102, -7.249], [0.001, 1.778, -7.249], [-0.001, 1.775, -5.351], [1.538, 4.439, -5.352], [-4.614, 4.439, -5.353], [4.613, 4.439, -5.352], [-3.077, 1.775, -5.353], [-1.538, 4.439, -5.352], [0.0, 7.102, -5.351], [-6.152, 3.551, -4.725], [3.076, 3.55, -4.724], [-3.076, 3.55, -4.724], [-1.538, 6.215, -4.724], [-1.54, 0.887, -4.724], [0.0, 3.552, -4.724], [1.538, 6.214, -4.723], [-6.152, 3.552, -2.832], [3.076, 3.552, -2.832], [-3.076, 3.552, -2.832], [-1.538, 6.215, -2.832], [-1.538, 0.888, -2.832], [0.0, 3.552, -2.832], [1.538, 6.215, -2.832], [-4.614, 2.664, -2.209], [-3.076, 5.327, -2.209], [-1.538, 2.664, -2.209], [0.0, 5.327, -2.209], [0.0, 0.0, -2.209], [1.538, 2.664, -2.209], [3.076, 5.327, -2.209], [-4.614, 2.664, -0.315], [-3.076, 5.327, -0.315], [-1.538, 2.664, -0.315], [0.0, 5.327, -0.315], [0.0, 0.0, -0.315], [1.538, 2.664, -0.315], [3.076, 5.327, -0.315], [-6.152, 3.552, 0.315], [3.076, 3.552, 0.315], [-3.076, 3.552, 0.315], [-1.538, 6.215, 0.315], [-1.538, 0.888, 0.315], [0.0, 3.552, 0.315], [1.538, 6.215, 0.315], [-6.152, 3.552, 2.203], [3.076, 3.552, 2.203], [-3.076, 3.552, 2.203], [-1.538, 6.215, 2.203], [-1.538, 0.888, 2.203], [0.0, 3.552, 2.203], [1.538, 6.215, 2.203], [0.0, 1.776, 2.826], [1.538, 4.44, 2.826], [-4.614, 4.44, 2.826], [4.614, 4.44, 2.826], [-3.076, 1.776, 2.826], [-1.538, 4.44, 2.826], [0.0, 7.103, 2.826], [-0.0, 1.776, 4.722], [1.538, 4.438, 4.723], [-4.614, 4.438, 4.722], [4.614, 4.438, 4.722], [-3.076, 1.776, 4.723], [-1.539, 4.44, 4.722], [0.001, 7.103, 4.723], [-6.153, 3.551, 5.35], [3.076, 3.55, 5.349], [-3.076, 3.552, 5.349], [-1.537, 6.215, 5.349], [-1.538, 0.887, 5.348], [-0.001, 3.552, 5.35], [1.538, 6.213, 5.35], [1.539, 6.217, 7.241], [-1.537, 6.218, 7.24], [3.077, 3.552, 7.24], [-1.539, 0.889, 7.24], [-3.076, 3.552, 7.24], [0.0, 3.553, 7.241], [-6.151, 3.553, 7.241], [0.0, 5.329, 7.862], [3.076, 5.328, 7.863], [-4.614, 2.665, 7.864], [-3.074, 5.327, 7.862], [-1.538, 2.664, 7.863], [-1.538, 7.993, 7.863], [1.538, 2.665, 7.863], [0.0, 5.328, 9.76], [3.076, 5.327, 9.761], [-4.613, 2.664, 9.762], [-1.536, 2.664, 9.76], [-0.0, 0.001, 9.76], [-3.075, 5.327, 9.761], [1.538, 2.664, 9.76], [1.538, 6.216, 10.352], [-1.538, 6.216, 10.35], [-3.074, 3.551, 10.351], [0.001, 3.552, 10.35], [-1.539, 0.888, 10.349], [3.076, 3.551, 10.352], [-6.152, 3.551, 10.349], [-1.54, 6.22, 11.451], [-3.069, 3.55, 11.452], [1.536, 6.214, 11.452], [-0.0, 3.552, 11.45], [3.074, 3.548, 11.453], [-6.15, 3.553, 11.45], [-1.54, 0.888, 11.45], [-2.924, 5.498, 13.933], [-3.363, 2.444, 13.93], [2.348, 4.728, 13.924], [-0.074, 6.638, 13.926], [-0.508, 3.591, 13.938], [5.207, 5.873, 13.947], [-5.772, 4.354, 13.941], [1.68, 6.374, 14.863], [4.099, 4.478, 14.881], [-4.012, 4.094, 14.876], [-1.607, 2.196, 14.878], [1.247, 3.336, 14.878], [-1.17, 5.238, 14.874], [-6.873, 2.959, 14.88], [-2.262, 3.844, 15.594], [-1.83, 6.892, 15.589], [3.004, 3.078, 15.594], [0.584, 4.985, 15.593], [3.437, 6.131, 15.585], [-5.118, 2.701, 15.586], [0.147, 1.942, 15.596], [-1.617, 2.186, 16.788], [-6.893, 2.947, 16.791], [1.238, 3.329, 16.792], [1.672, 6.368, 16.777], [-4.039, 4.088, 16.79], [4.088, 4.472, 16.792], [-1.183, 5.23, 16.79], [0.14, 1.932, 17.582], [-5.135, 2.688, 17.571], [2.996, 3.072, 17.586], [3.43, 6.124, 17.569], [-2.281, 3.831, 17.575], [-1.842, 6.88, 17.581], [0.575, 4.976, 17.581], [-3.378, 2.442, 18.33], [-0.962, 0.539, 18.319], [-0.524, 3.582, 18.322], [-0.085, 6.624, 18.321], [1.899, 1.673, 18.326], [2.338, 4.725, 18.322], [-2.935, 5.481, 18.329], [0.121, 1.923, 19.547], [-5.151, 2.69, 19.547], [2.974, 3.071, 19.551], [3.4, 6.121, 19.545], [-2.309, 3.821, 19.549], [-1.865, 6.874, 19.548], [0.547, 4.967, 19.543], [1.882, 1.671, 20.292], [-3.403, 2.436, 20.316], [-2.958, 5.471, 20.298], [-0.992, 0.538, 20.284], [-0.552, 3.572, 20.284], [-0.097, 6.622, 20.287], [2.305, 4.724, 20.287], [-1.667, 2.187, 21.098], [-6.927, 2.947, 21.056], [1.209, 3.322, 21.075], [1.669, 6.384, 21.108], [-4.052, 4.063, 21.11], [4.065, 4.456, 21.062], [-1.189, 5.23, 21.064]]}}], "notes_on_the_results": {"notes": ["the search could add or remove atoms at the chemical potentials given, as if from a reservoir, and the interface energy includes what that gained; had the two crystals been their only source, with pure elements left over, the same cells would give 1.83 J/m², or less if those elements reacted in turn"]}, "run_times": ["structure search with the learned potential PET-MAD, 2 runs (90 to 224 atoms): 546 to 1,071 s each on 16 vCPUs (Intel Xeon).", "r²SCAN relaxation in our DFT code, 2 runs (90 to 224 atoms): 133 to 887 s each on 16 vCPUs (AMD EPYC, Intel Xeon).", "r²SCAN single point in our DFT code (90 atoms): 174 s on 16 vCPUs (AMD EPYC).", "r²SCAN single point in our DFT code (224 atoms): 321 s on 16 vCPUs (Intel Xeon)."]}